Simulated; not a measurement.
{"subject": "A step of wet etching: the B–O bond of B(OH)₂–OSi(OH)₃, attacked in water by OH⁻, with 6 further water molecules", "context": "The cluster is a free molecule that stands for one site of borosilicate glass, with no lattice to hold it. The etchant is met in TMAH, KOH and ammonia baths. Clusters and etchants are crossed systematically, so this needn't be a workable etch, and one step's rate isn't a film's etch rate.", "cluster_smiles": "O[Si](O)(O)[O:2][B:1](O)O", "etchant_smiles": "[OH-:3]", "numbered_atoms": "1 is the centre, 2 leaves it, and 3 or an atom like it attacks. Protons on N, O, S and halogens are free to move, so the names are of the starting forms.", "total_charge": -1, "method": {"search": "A learned potential (OrbMol-v2), with a correction for the solvent that we fitted to DFT, searched at random for the complexes, intermediates and saddles, with protons passing directly or by way of the other molecules. It kept only paths on which the named etchant breaks the named bond, though a water may bind the centre too, and which leave the cluster's other bonds whole. So an attack by another of the molecules, on another bond or on a capping group may be faster. Most of that search ran on a quicker network that we taught to copy the potential, which then refined the lowest. All structures are closed shells, so no path by way of radicals, or of the solid's own electrons and holes, was searched.", "structures_and_vibrations": "B3LYP-D4 in PySCF, in a C-PCM continuum of water with SMD's radii (but at least 2 Å for metals), then converged the lowest candidates, followed each saddle downhill to both its ends by relaxations in short steps, and gave the vibrations, by differences of its forces. Its basis is def2-SVP on H to F, and def2-TZVP on heavier atoms without the main groups' f functions, with diffuse functions on N, chalcogens and halogens. Every structure, vibration and energy here is from DFT or beyond. ", "energies": "Final energies are single points by PySCF, in the def2-TZVPD basis with density fitting, in SMD's continuum of water at 25 °C, with SMD18's radii for Br and I and at least 2 Å for each metal. Elements past Kr have def2's scalar-relativistic core potentials, and there is no other relativity, no spin–orbit coupling and no counterpoise correction. The second continuum is C-PCM, with 1.2 times the van der Waals radii (1.32 Å for H, and at least 2.4 Å for metals) and no surface tensions. The values in a vacuum are on the same structures. There most ions with two or more negative charges don't bind their last electrons, which only the basis holds in. CCSD(T) is a composite estimate of its basis limit in a vacuum, with ωB97M-V's solvation energy added: Hartree–Fock in quadruple zeta, MP2's correlation extrapolated from triple and quadruple zeta (both by PySCF), and Psi4's DLPNO-CCSD(T) less its local MP2 in triple zeta, with its normal cut-offs, but for a tight one on pairs and looser ones on triples. The bases are jun-cc-pV(n+d)Z for H, B to F and Al to Cl, cc-pwCVnZ for the d block, and aug-cc-pwCVnZ less its highest diffuse shell for the heavier p block, with core potentials from Cu on. The d block's outer cores and the heavier p block's d shells are correlated, and other cores are frozen. On 14 small reactions of ours, the local approximation was 0.014 eV (0.6% of their mean size) from canonical CCSD(T) on average, and at most 0.04 eV (3%), and bound every complex a little too weakly.", "charges_and_bond_orders": "Charges, Wiberg's bond orders (both in intrinsic atomic orbitals) and frontier levels are ωB97M-V's in SMD. Atoms are numbered by their lines in that point's own structure, and angles are in degrees.", "free_energies": "A free energy adds to each method's energy the zero-point and thermal terms of a rigid rotor and harmonic oscillator, with Grimme's free-rotor entropy for soft modes, at 1 mol/L. Each state is the lowest arrangement that was found for it, with no symmetry number or entropy of conformers, so values are for one bond. Changes of conformer and of hydrogen bonds, the moves of protons away from an intermediate's centre or within the reactants' and products' complexes, and a metal's uptake of water are all taken to be fast.", "barriers_and_rates": "The barrier is the largest rise in free energy along the path, from the separate reactants, their complex, or any intermediate that is reached before that rise's top. B3LYP-D4, with estimated thermal terms, judges which minima off the path are so reached. But where such a minimum seemed deep enough to raise the barrier, and its way in lay within about 30 kJ/mol of that top, ωB97M-V at 25 °C settles it for all methods. Every method's barrier is along the path that is lowest by ωB97M-V, which needn't be its own lowest. Rates are Eyring's, with no tunnelling or recrossing. The continuum is that of pure water at 25 °C at every temperature, which is a rough stand-in for a hot or concentrated bath, and its own entropy is counted in the energy. Bringing molecules together costs a gas's entropy here, so a barrier from the separate reactants probably grows too fast with temperature, by roughly 15 kJ/mol in 100 K, and these rates give no reliable activation energy."}, "known_errors": "These calculations missed their check against measurements, in every method. On 31 measured rates of molecules in water, ωB97M-V's barriers are 13 kJ/mol (17%) off on average, which is over a hundredfold in rate. It orders 49 of 53 clearly different pairs of molecules' rates rightly, but its differences are about as far off as the measured ones are large. Against 19 etch rates of Si, Ge and their compounds, each taken as one site's barrier, it's 27 kJ/mol (30%) off, and orders only 16 of 21 clear pairs rightly, so it doesn't predict selectivities. Its 22 activation energies are 30 kJ/mol (51%) too low on average. No molecule tested an oxidation, fluoride's attack on Si, or any bond of Si or Ge but Si–O, and nothing tested HfO₂, ZrO₂, a low-k film or any III–V compound but AlN. For four reactions of fluoroborates, ωB97M-V's barriers are 16 kJ/mol (17%) off on average. Water's own path also runs in such a bath, so a barrier above water's doesn't mean that this etchant slows the step. In our own tests, three new searches in place of the one, with an earlier and less thorough way of following them up, moved 102 barriers by 4 kJ/mol (6%) on average, 13 of them by over 10, and by at most 26. Converging and vibrating the structures again in a triple-zeta basis on every atom moved 21 smaller cases' barriers by 1.2 kJ/mol (1.4%) on average, and by at most 4. The forces leave out the grid's response. Adding it, on a finer grid, moved 34 structures' free energies by 0.3 kJ/mol on average (0.4% of a typical barrier), and by at most 3.", "separate_reactants": {"about": "The zero of every level is the cluster alone at 1 mol/L, and the etchant together with its waters at 1 mol/L, each in the continuum. The etchant's waters are arranged as in a further search, for forms with fewer hydrogen bonds, whose softer vibrations lower the free energy. ", "cluster": {"centre": "B2", "centre's_charge": 0.99, "centre's_neighbours": [{"atoms": "B2–O4", "group": "O(Si), which leaves", "length_ang": 1.375, "bond_order": 0.94, "charge": -0.89, "hydrogen_bonds_accepted": 0}, {"atoms": "B2–O1", "group": "OH", "length_ang": 1.367, "bond_order": 1.01, "charge": -0.75, "hydrogen_bonds_accepted": 0, "angle_from_the_leaving_atom": 121}, {"atoms": "B2–O3", "group": "OH", "length_ang": 1.369, "bond_order": 1.0, "charge": -0.75, "hydrogen_bonds_accepted": 0, "angle_from_the_leaving_atom": 119}], "highest_filled_eV": -11.565, "lowest_empty_eV": 0.49}, "etchant_with_its_waters": {"molecules": "OH⁻ + 6 H₂O", "highest_filled_eV": -10.06}}, "mechanism": "associative: the centre takes a new group, and the bond breaks afterwards", "lowest_path_found": [{"point": "the reactants' complex", "molecules": "BSiH₄O₆⁻ + 7 H₂O", "free_energy_at_25_C_kJ_per_mol": {"ωB97M-V": -22.6, "PBE0-D3(BJ)": -29.5, "r²SCAN-D4": -31.5, "LC-ωPBE-D3(BJ)": -18.2, "ωB97M-V in C-PCM": -32.4}, "energy_without_thermal_terms_by_ωB97M-V_kJ_per_mol": -107.2, "centre": "B6", "centre's_charge": 0.95, "centre's_neighbours": [{"atoms": "B6–O5", "group": "O(Si), which leaves", "length_ang": 1.374, "bond_order": 0.94, "charge": -0.89, "hydrogen_bonds_accepted": 0}, {"atoms": "B6–O7", "group": "OH", "length_ang": 1.37, "bond_order": 1.02, "charge": -0.77, "hydrogen_bonds_accepted": 0, "angle_from_the_leaving_atom": 122}, {"atoms": "B6–O8", "group": "OH", "length_ang": 1.37, "bond_order": 1.02, "charge": -0.77, "hydrogen_bonds_accepted": 0, "angle_from_the_leaving_atom": 121}]}, {"point": "saddle 1", "what": "Between the two ends of its descents, B6–O9 forms.", "unstable_mode_per_cm": "224i", "that_mode_mostly_changes": ["B6–O9"], "free_energy_at_25_C_kJ_per_mol": {"ωB97M-V": 8.4, "PBE0-D3(BJ)": 9.9, "r²SCAN-D4": 2.8, "LC-ωPBE-D3(BJ)": 15.6, "ωB97M-V in C-PCM": 3.5}, "energy_without_thermal_terms_by_ωB97M-V_kJ_per_mol": -84.5, "centre": "B6", "centre's_charge": 0.9, "centre's_neighbours": [{"atoms": "B6–O5", "group": "O(Si), which leaves", "length_ang": 1.41, "bond_order": 0.87, "charge": -0.88, "hydrogen_bonds_accepted": 1}, {"atoms": "B6–O7", "group": "OH", "length_ang": 1.402, "bond_order": 0.92, "charge": -0.77, "hydrogen_bonds_accepted": 0, "angle_from_the_leaving_atom": 114}, {"atoms": "B6–O8", "group": "OH", "length_ang": 1.406, "bond_order": 0.92, "charge": -0.78, "hydrogen_bonds_accepted": 0, "angle_from_the_leaving_atom": 120}, {"atoms": "B6–O9", "group": "OH₂", "length_ang": 1.936, "bond_order": 0.31, "charge": -0.7, "hydrogen_bonds_accepted": 0, "angle_from_the_leaving_atom": 101}]}, {"point": "intermediate 1", "what": "an adduct", "molecules": "BSiH₆O₇⁻ + 6 H₂O", "free_energy_at_25_C_kJ_per_mol": {"ωB97M-V": 5.7, "PBE0-D3(BJ)": 0.6, "r²SCAN-D4": -4.6, "LC-ωPBE-D3(BJ)": 6.6, "ωB97M-V in C-PCM": 4.2}, "energy_without_thermal_terms_by_ωB97M-V_kJ_per_mol": -88.8, "centre": "B6", "centre's_charge": 0.89, "centre's_neighbours": [{"atoms": "B6–O5", "group": "O(Si), which leaves", "length_ang": 1.436, "bond_order": 0.83, "charge": -0.91, "hydrogen_bonds_accepted": 0}, {"atoms": "B6–O7", "group": "OH", "length_ang": 1.447, "bond_order": 0.85, "charge": -0.81, "hydrogen_bonds_accepted": 0, "angle_from_the_leaving_atom": 108}, {"atoms": "B6–O8", "group": "OH", "length_ang": 1.468, "bond_order": 0.79, "charge": -0.77, "hydrogen_bonds_accepted": 1, "angle_from_the_leaving_atom": 115}, {"atoms": "B6–O9", "group": "OH₂", "length_ang": 1.575, "bond_order": 0.57, "charge": -0.63, "hydrogen_bonds_accepted": 0, "angle_from_the_leaving_atom": 110}]}, {"point": "saddle 2", "what": "Between the two ends of its descents, H18 moves from O12 to O4 and H21 moves from O9 to O12.", "unstable_mode_per_cm": "501i", "that_mode_mostly_changes": ["O9–H21", "O12–H21"], "free_energy_at_25_C_kJ_per_mol": {"ωB97M-V": 11.7, "PBE0-D3(BJ)": 2.3, "r²SCAN-D4": -4.6, "LC-ωPBE-D3(BJ)": 9.2, "ωB97M-V in C-PCM": 10.2}, "energy_without_thermal_terms_by_ωB97M-V_kJ_per_mol": -73.3, "centre": "B6", "centre's_charge": 0.87, "centre's_neighbours": [{"atoms": "B6–O5", "group": "O(Si), which leaves", "length_ang": 1.458, "bond_order": 0.79, "charge": -0.92, "hydrogen_bonds_accepted": 0}, {"atoms": "B6–O7", "group": "OH", "length_ang": 1.462, "bond_order": 0.82, "charge": -0.82, "hydrogen_bonds_accepted": 0, "angle_from_the_leaving_atom": 106}, {"atoms": "B6–O8", "group": "OH", "length_ang": 1.484, "bond_order": 0.76, "charge": -0.78, "hydrogen_bonds_accepted": 1, "angle_from_the_leaving_atom": 113}, {"atoms": "B6–O9", "group": "OH", "length_ang": 1.512, "bond_order": 0.68, "charge": -0.73, "hydrogen_bonds_accepted": 1, "angle_from_the_leaving_atom": 111}], "other_changing_bonds": [{"atoms": "O4–H18", "length_ang": 1.421, "bond_order": 0.25}, {"atoms": "O9–H21", "length_ang": 1.292, "bond_order": 0.34}, {"atoms": "O12–H18", "length_ang": 1.068, "bond_order": 0.59}, {"atoms": "O12–H21", "length_ang": 1.142, "bond_order": 0.49}]}, {"point": "intermediate 2", "what": "an adduct", "molecules": "BSiH₆O₇⁻ + 6 H₂O", "free_energy_at_25_C_kJ_per_mol": {"ωB97M-V": -32.1, "PBE0-D3(BJ)": -30.1, "r²SCAN-D4": -34.3, "LC-ωPBE-D3(BJ)": -27.1, "ωB97M-V in C-PCM": -38.0}, "energy_without_thermal_terms_by_ωB97M-V_kJ_per_mol": -130.8, "centre": "B6", "centre's_charge": 0.86, "centre's_neighbours": [{"atoms": "B6–O5", "group": "O(Si), which leaves", "length_ang": 1.489, "bond_order": 0.72, "charge": -0.9, "hydrogen_bonds_accepted": 1}, {"atoms": "B6–O7", "group": "OH", "length_ang": 1.481, "bond_order": 0.77, "charge": -0.77, "hydrogen_bonds_accepted": 1, "angle_from_the_leaving_atom": 110}, {"atoms": "B6–O8", "group": "OH", "length_ang": 1.475, "bond_order": 0.77, "charge": -0.76, "hydrogen_bonds_accepted": 1, "angle_from_the_leaving_atom": 113}, {"atoms": "B6–O9", "group": "OH", "length_ang": 1.468, "bond_order": 0.79, "charge": -0.77, "hydrogen_bonds_accepted": 1, "angle_from_the_leaving_atom": 105}]}, {"point": "saddle 3", "what": "Between the two ends of its descents, B6–O5 breaks.", "unstable_mode_per_cm": "228i", "that_mode_mostly_changes": ["O5–B6"], "free_energy_at_25_C_kJ_per_mol": {"ωB97M-V": 9.1, "PBE0-D3(BJ)": 11.1, "r²SCAN-D4": 3.5, "LC-ωPBE-D3(BJ)": 18.9, "ωB97M-V in C-PCM": 5.2}, "energy_without_thermal_terms_by_ωB97M-V_kJ_per_mol": -89.4, "centre": "B6", "centre's_charge": 0.91, "centre's_neighbours": [{"atoms": "B6–O5", "group": "O(Si), which leaves", "length_ang": 2.07, "bond_order": 0.26, "charge": -0.99, "hydrogen_bonds_accepted": 2}, {"atoms": "B6–O7", "group": "OH", "length_ang": 1.409, "bond_order": 0.9, "charge": -0.74, "hydrogen_bonds_accepted": 1, "angle_from_the_leaving_atom": 101}, {"atoms": "B6–O8", "group": "OH", "length_ang": 1.395, "bond_order": 0.94, "charge": -0.77, "hydrogen_bonds_accepted": 0, "angle_from_the_leaving_atom": 97}, {"atoms": "B6–O9", "group": "OH", "length_ang": 1.396, "bond_order": 0.93, "charge": -0.76, "hydrogen_bonds_accepted": 1, "angle_from_the_leaving_atom": 100}]}, {"point": "the products' complex", "molecules": "SiH₃O₄⁻ + BH₃O₃ + 6 H₂O", "free_energy_at_25_C_kJ_per_mol": {"ωB97M-V": -13.0, "PBE0-D3(BJ)": -17.6, "r²SCAN-D4": -22.3, "LC-ωPBE-D3(BJ)": -6.5, "ωB97M-V in C-PCM": -16.1}, "energy_without_thermal_terms_by_ωB97M-V_kJ_per_mol": -107.9, "centre": "B6", "centre's_charge": 0.96, "centre's_neighbours": [{"atoms": "B6–O5", "group": "O(Si), which leaves", "length_ang": 4.332, "bond_order": 0, "charge": -1.05, "hydrogen_bonds_accepted": 3}, {"atoms": "B6–O7", "group": "OH", "length_ang": 1.365, "bond_order": 1.02, "charge": -0.76, "hydrogen_bonds_accepted": 0}, {"atoms": "B6–O8", "group": "OH", "length_ang": 1.37, "bond_order": 1.0, "charge": -0.77, "hydrogen_bonds_accepted": 1}, {"atoms": "B6–O9", "group": "OH", "length_ang": 1.382, "bond_order": 0.97, "charge": -0.76, "hydrogen_bonds_accepted": 0}]}], "barrier": {"at_25_C_kJ_per_mol": {"ωB97M-V": 41.2, "PBE0-D3(BJ)": 41.2, "r²SCAN-D4": 37.9, "LC-ωPBE-D3(BJ)": 46.1, "ωB97M-V in C-PCM": 43.2}, "range_over_the_methods_kJ_per_mol": 8.2, "that_range_as_percent_of_ωB97M-V's_barrier": 20, "by_ωB97M-V_it_runs": "from intermediate 2 to saddle 3", "its_parts_by_ωB97M-V_kJ_per_mol": {"energy_in_a_vacuum": 33.2, "the_continuum": 8.1, "zero_point_energy": -1.3, "thermal_enthalpy": -1.2, "minus_T_times_entropy": 2.4}, "the_same_rise_by_the_structures'_B3LYP-D4_kJ_per_mol": 38.7}, "rates": [{"celsius": 25, "barrier_by_ωB97M-V_kJ_per_mol": 41.2, "log10_of_the_rate_per_second_with_1_mol_per_L_of_etchant": {"ωB97M-V": 5.6, "PBE0-D3(BJ)": 5.6, "r²SCAN-D4": 6.2, "LC-ωPBE-D3(BJ)": 4.7, "ωB97M-V in C-PCM": 5.2}}, {"celsius": 80, "barrier_by_ωB97M-V_kJ_per_mol": 41.6, "log10_of_the_rate_per_second_with_1_mol_per_L_of_etchant": {"ωB97M-V": 6.7, "PBE0-D3(BJ)": 6.6, "r²SCAN-D4": 7.2, "LC-ωPBE-D3(BJ)": 6.0, "ωB97M-V in C-PCM": 6.2}}], "net_reaction": {"about": "That bond's reaction with the neutral reagent, between separate molecules in the continuum with no explicit water, each at 1 mol/L but for water, which is pure. Against eight measured equilibria, ωB97M-V's net reactions are 28 kJ/mol (109%) too favourable for the four in which HF replaces a borate's OH, and 6 (47%) off on average for the rest.", "smiles": "O + OB(O)O[Si](O)(O)O >> OB(O)O + O[Si](O)(O)O", "free_energy_at_25_C_kJ_per_mol": {"ωB97M-V": -10.5, "PBE0-D3(BJ)": -11.5, "r²SCAN-D4": -11.2, "LC-ωPBE-D3(BJ)": -10.7, "CCSD(T)": -9.6, "ωB97M-V in C-PCM": -9.5}, "energy_without_thermal_terms_by_ωB97M-V_kJ_per_mol": 4.2}, "other_saddles_or_held_points": {"about": "These are the structures' own B3LYP-D4 energies, with no thermal terms, above the reactants' complex. None is on the paths above.", "list": [{"between": ["intermediate 2", "an adduct"], "is_a_saddle": true, "energy_kJ_per_mol": 44.6, "changing_bonds_ang": ["O–H 1.23", "O–H 1.19"]}, {"between": ["the products' complex", "an adduct"], "is_a_saddle": true, "energy_kJ_per_mol": 45.5, "changing_bonds_ang": ["O–B 1.95"]}, {"between": ["the reactants' complex", "intermediate 2"], "is_a_saddle": true, "energy_kJ_per_mol": 56.0, "changing_bonds_ang": ["O–H 1.50", "B–O 1.94", "O–H 1.04"]}]}, "starts_in_the_search": 10396, "series": ["B–OSi(OH)₃, with OH or F on the centre, in which what changes is the number of F groups on the centre", "B(OH)₂ bound to a bridge, in which what changes is the group that leaves", "B(OH)₂–OSi(OH)₃ with each etchant"], "structures_ang": {"the separate cluster": ["O 2.422 1.452 0.560", "B 1.533 0.458 0.258", "O 1.956 -0.838 0.142", "O 0.203 0.745 0.060", "Si -1.135 -0.137 -0.262", "O -1.400 -1.011 1.094", "O -0.992 -1.056 -1.603", "O -2.360 0.864 -0.652", "H 2.009 2.328 0.617", "H 2.907 -0.954 0.293", "H -2.158 -1.614 1.121", "H -0.351 -1.783 -1.606", "H -2.633 1.546 -0.021"], "the reactants' complex": ["O -1.154 0.106 -1.628", "Si -0.216 0.580 -0.354", "O -0.012 2.208 -0.545", "O 1.144 -0.237 -0.216", "O -1.117 0.406 1.012", "B -2.401 0.396 1.501", "O -3.091 1.552 1.756", "O -3.032 -0.785 1.793", "O -1.458 -2.907 1.098", "O 3.518 0.831 -0.460", "O 1.506 -2.320 -1.825", "O 1.047 -2.083 1.674", "O -1.258 -2.643 -1.676", "O -1.596 3.728 1.046", "O 2.375 3.079 -1.449", "H -1.284 -0.873 -1.700", "H 0.852 2.556 -0.893", "H 1.128 -1.370 0.968", "H -2.580 2.366 1.519", "H -2.479 -1.573 1.569", "H -1.650 -3.765 1.504", "H 3.889 0.935 0.428", "H 2.613 0.405 -0.324", "H 1.406 -1.499 -1.258", "H 1.780 -1.996 -2.695", "H -0.522 -2.682 1.359", "H 1.726 -2.737 1.453", "H -0.280 -2.675 -1.800", "H -1.383 -2.824 -0.716", "H -2.086 4.352 0.490", "H -0.979 3.261 0.427", "H 2.915 2.332 -1.077", "H 2.679 3.872 -0.982"], "saddle 1": ["O -1.889 0.207 -1.567", "Si -0.468 0.737 -0.907", "O -0.198 2.171 -1.666", "O 0.739 -0.301 -1.017", "O -0.764 1.077 0.695", "B -1.766 0.644 1.588", "O -1.533 1.021 2.918", "O -3.106 0.606 1.164", "O -1.391 -1.253 1.692", "O 3.134 0.584 -1.672", "O 0.336 -2.792 -1.751", "O 1.309 -1.340 1.352", "O -2.121 -2.405 -0.720", "O 1.430 2.391 1.769", "O 2.266 3.079 -0.816", "H -2.101 -0.739 -1.396", "H 0.662 2.603 -1.435", "H 1.166 -0.951 0.436", "H -2.291 0.825 3.486", "H -3.164 0.515 0.199", "H -0.406 -1.374 1.673", "H 3.759 0.158 -1.066", "H 2.233 0.209 -1.428", "H 0.354 -2.847 -2.718", "H 0.523 -1.825 -1.534", "H -1.720 -1.736 0.896", "H 1.662 -2.229 1.199", "H -1.282 -2.734 -1.139", "H -2.801 -3.076 -0.886", "H 2.010 1.719 2.155", "H 0.630 1.893 1.479", "H 2.071 2.909 0.135", "H 2.717 2.254 -1.117"], "intermediate 1": ["O -0.925 1.029 -2.929", "Si -0.362 0.907 -1.366", "O 0.038 2.446 -0.908", "O 0.881 -0.095 -1.231", "O -1.703 0.411 -0.586", "B -2.079 0.077 0.759", "O -3.516 -0.090 0.798", "O -1.550 0.973 1.795", "O -1.447 -1.307 1.164", "O 3.341 0.801 -1.012", "O 0.395 -2.535 -2.077", "O 1.136 -1.215 1.140", "O -1.841 -3.111 -0.685", "O 0.995 1.101 2.662", "O 2.231 2.646 0.728", "H -0.276 1.320 -3.586", "H 0.817 2.550 -0.306", "H 1.130 -0.779 0.233", "H -3.822 -0.228 1.705", "H -1.822 1.883 1.613", "H -0.425 -1.293 1.219", "H 3.851 0.081 -0.614", "H 2.413 0.428 -1.139", "H 0.298 -2.506 -3.040", "H 0.598 -1.586 -1.798", "H -1.665 -2.013 0.472", "H 1.300 -0.476 1.765", "H -2.617 -2.898 -1.225", "H -1.054 -2.928 -1.270", "H 0.034 1.074 2.401", "H 1.015 1.204 3.624", "H 1.878 2.131 1.489", "H 2.756 1.997 0.202"], "saddle 2": ["O -0.877 0.833 -2.975", "Si -0.379 0.864 -1.388", "O 0.046 2.431 -1.078", "O 0.863 -0.132 -1.127", "O -1.728 0.445 -0.594", "B -2.102 0.118 0.777", "O -3.561 0.033 0.796", "O -1.578 1.088 1.770", "O -1.496 -1.196 1.216", "O 3.333 0.828 -1.055", "O 0.415 -2.582 -2.062", "O 0.931 -1.099 1.158", "O -1.897 -3.106 -0.704", "O 0.959 1.186 2.562", "O 2.189 2.727 0.613", "H -0.225 1.125 -3.628", "H 0.801 2.578 -0.455", "H 0.987 -0.683 0.177", "H -3.874 -0.162 1.690", "H -1.893 1.978 1.558", "H -0.204 -1.188 1.244", "H 3.880 0.140 -0.648", "H 2.418 0.425 -1.132", "H 0.297 -2.525 -3.022", "H 0.612 -1.645 -1.765", "H -1.723 -1.908 0.568", "H 1.146 -0.347 1.769", "H -1.068 -2.970 -1.233", "H -1.843 -4.017 -0.379", "H -0.016 1.200 2.329", "H 1.016 1.264 3.526", "H 1.835 2.224 1.381", "H 2.733 2.075 0.113"], "intermediate 2": ["O 1.788 -1.760 -1.237", "Si 1.139 -1.088 0.104", "O 2.320 -0.934 1.227", "O 0.038 -2.136 0.739", "O 0.490 0.367 -0.206", "B -0.397 0.906 -1.274", "O 0.400 1.701 -2.235", "O -1.073 -0.157 -2.041", "O -1.402 1.715 -0.573", "O 2.306 0.042 -3.187", "O 1.388 0.468 3.394", "O -2.358 -1.917 -0.512", "O 1.224 2.450 1.428", "O -2.812 0.265 1.263", "O -1.023 -0.868 3.064", "H 2.029 -1.146 -1.981", "H 2.066 -0.474 2.069", "H -0.843 -2.190 0.289", "H 1.613 0.706 -2.916", "H -0.473 -0.585 -2.668", "H -1.992 2.149 -1.205", "H -0.624 -1.471 2.403", "H 2.042 -0.258 -4.069", "H 0.482 0.075 3.372", "H 0.869 2.411 -1.773", "H -1.964 -1.295 -1.187", "H -2.795 -2.624 -1.008", "H 0.989 1.731 0.791", "H 2.122 2.717 1.181", "H -2.889 -0.565 0.752", "H -2.311 0.852 0.640", "H 1.319 1.278 2.839", "H -1.674 -0.363 2.518"], "saddle 3": ["O -1.287 -1.643 -2.215", "Si -0.142 -0.707 -1.487", "O 0.390 0.277 -2.691", "O 1.155 -1.663 -1.046", "O -0.693 0.036 -0.177", "B -0.711 -1.022 1.602", "O -1.643 -2.039 1.312", "O -1.136 0.019 2.428", "O 0.626 -1.420 1.671", "O -3.583 -1.600 -0.653", "O 3.527 -0.149 -0.571", "O -3.095 1.129 -0.286", "O 2.381 0.686 1.863", "O 0.621 2.206 0.485", "O 2.274 2.049 -1.758", "H -2.151 -1.693 -1.737", "H 1.088 0.933 -2.439", "H 1.126 -1.833 -0.077", "H -1.217 -2.836 0.965", "H -2.088 0.180 2.354", "H 1.244 -0.677 1.862", "H -3.631 -0.618 -0.612", "H -3.016 -1.813 0.122", "H 2.791 -0.740 -0.838", "H 3.280 0.121 0.341", "H -3.126 1.699 -1.069", "H -2.157 0.768 -0.261", "H 2.744 1.048 2.685", "H 1.778 1.381 1.491", "H 0.057 1.402 0.244", "H 0.020 2.861 0.866", "H 1.723 2.315 -0.988", "H 2.853 1.342 -1.387"], "the products' complex": ["O -0.754 -2.565 -0.545", "Si 0.482 -1.534 -0.232", "O 0.722 -0.656 -1.622", "O 1.854 -2.476 -0.127", "O 0.266 -0.596 1.040", "B -2.311 1.429 -1.792", "O -1.597 0.487 -2.475", "O -1.878 2.151 -0.711", "O -3.593 1.652 -2.259", "O -3.276 -1.667 -0.060", "O 3.964 -0.623 0.480", "O -2.223 0.225 1.570", "O 2.317 -0.212 2.690", "O 0.588 1.937 0.359", "O 2.718 1.191 -1.248", "H -1.683 -2.263 -0.375", "H 1.464 0.001 -1.593", "H 1.903 -3.096 0.616", "H -0.721 0.212 -2.114", "H -0.934 2.047 -0.425", "H -4.051 2.346 -1.763", "H -3.010 -0.968 0.594", "H -3.811 -2.299 0.443", "H 3.414 -1.367 0.160", "H 3.518 -0.387 1.328", "H -2.297 1.007 0.995", "H -1.285 -0.093 1.416", "H 2.239 0.704 2.995", "H 1.515 -0.361 2.107", "H 0.487 0.991 0.691", "H 0.618 2.496 1.149", "H 2.093 1.655 -0.647", "H 3.263 0.631 -0.646"]}, "run_times": ["search by a learned potential (OrbMol-v2) plus a model of solvation (33 atoms): 1,130 s on 32 vCPUs (AMD EPYC).", "convergence of saddles, with the descents to their ends, by B3LYP-D4 in C-PCM water, in PySCF, 6 runs (33 atoms): 554 to 1,193 s each on 16 vCPUs (AMD EPYC, Intel Xeon).", "relaxation of the lowest candidates by B3LYP-D4 in C-PCM water, in PySCF, 4 runs (33 atoms): 531 to 755 s each on 16 vCPUs (AMD EPYC, Intel Xeon).", "vibrations by B3LYP-D4 in C-PCM water, in PySCF, 7 runs (33 atoms): 926 to 1,486 s each on 32 vCPUs (AMD EPYC, Intel Xeon).", "def2-TZVPD single points in PySCF, in four functionals in SMD water, and in ωB97M-V also in C-PCM and a vacuum, 9 runs (33 atoms): 895 to 1,299 s each on 8 vCPUs (AMD EPYC, Intel Xeon).", "search by a learned potential (OrbMol-v2) plus a model of solvation, 2 runs (13 to 20 atoms): 172 to 803 s each on 16 vCPUs (AMD EPYC).", "relaxation of the lowest candidates by B3LYP-D4 in C-PCM water, in PySCF, 5 runs (3 to 20 atoms): 17 to 267 s each on 4 vCPUs (AMD EPYC).", "vibrations by B3LYP-D4 in C-PCM water, in PySCF, 2 runs (13 to 20 atoms): 165 to 323 s each on 16 vCPUs (AMD EPYC).", "search by a learned potential (OrbMol-v2) plus a model of solvation, 3 runs (3 to 9 atoms): 10 to 208 s each on 4 vCPUs (AMD EPYC).", "vibrations by B3LYP-D4 in C-PCM water, in PySCF, 3 runs (3 to 9 atoms): 7 to 62 s each on 4 vCPUs (AMD EPYC).", "def2-TZVPD single points in PySCF, in four functionals in SMD water, and in ωB97M-V also in C-PCM and a vacuum, 5 runs (3 to 20 atoms): 18 to 290 s each on 4 vCPUs (AMD EPYC, Intel Xeon)."]}